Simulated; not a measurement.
{"material": "amorphous As₃₅Se₄₅S₂₀", "family": "selector and phase-change alloys", "design": {"base": "Se", "second": "As", "second_percent": 35, "third": "S", "third_percent": 20, "fourth": null, "fourth_percent": 0}, "nominal_atomic_percent": {"As": 35.0, "S": 20.0, "Se": 45.0}, "method": "One cell of this glass, which learned potentials quenched from the melt and DFT then relaxed. One cell's values scatter about the glass's. The melts were cooled under a load, which was chosen to bring six trial glasses near their measured densities. So fast a quench leaves more disorder than a real glass has, and the composition may really crystallise or unmix. VASP then calculated the cells in r²SCAN+rVV10 at one k-point, without spin. A cell counts as relaxed if no force is over 0.15 eV/Å. A learned potential proposes how the ions follow a strain or a field, and directions in which it slides are pinned. That can leave one cell's modulus a fifth too high. The moduli are Voigt's averages, an upper bound. Neighbours are counted within 0.4 Å of the sum of their covalent radii but not across four-membered rings, and their means are over the atoms. The mean bond length averages each kind of bond's median. The formation energy is from the elements' crystals and molecules, whose runs had their own cutoff and k-meshes, with no correction. The electrons' responses are plain r²SCAN's. The spectrum is of independent electrons on a finer mesh, with the empty bands raised by HSE06's shift. Tauc's line is fitted where α is 100,000 to 400,000 per cm. The index is at 1550 nm, from that spectrum alone. The index leaves out the defects' absorption, below the Tauc gap or under 0.25 eV in r²SCAN. A nearly gapless cell's index can be a fifth from the others'.", "check_against_measurements": {"summary": "Against measurements on chalcogenide films and glasses, this method's mean error, and its root-mean-square error in a change, were: density 3% low and 4% (32 cases, and 1 with no value); Young's modulus 14% low and 20% (32 cases); index 7% high and 11% (18 cases); dielectric constant κ 4% high and 24% (8 cases, and 2 with no value); Tauc gap 22% low and 29% (27 cases). Over amorphous materials of all sorts, they were 1% high and 2% for 50 bond lengths, and 1% high and 13% for 53 coordination numbers. Between like materials the Tauc gap did no better than predicting no change. There were too few cases to judge dielectric constant κ. No formation energy or thermal conductivity was compared.", "properties": {"density": {"bar": "met", "least_change_taken_as_resolved": "10%"}, "Young's modulus": {"bar": "missed, with an error in a change of 20%, against a bar of 13% and 44% for predicting no change", "least_change_taken_as_resolved": "22%"}, "refractive index": {"bar": "missed, with an error in a change of 11%, against a bar of 3.5% and 22% for predicting no change", "least_change_taken_as_resolved": "13%"}, "mean bond length": {"bar": "missed, with an error in a change of 2.7% among films, against a bar of 2% and 22% for predicting no change", "least_change_taken_as_resolved": "4%"}, "mean coordination number": {"bar": "missed, with an error in a change of 13% (15% among films), against a bar of 10% and 69% for predicting no change", "least_change_taken_as_resolved": "17%"}}, "failed": {"Tauc gap, between like materials": "an error in a change of 29%, against a bar of 9% and 24% for predicting no change"}}, "atoms_in_the_cell": {"As": 34, "S": 20, "Se": 44}, "density_g_per_cm3": 3.974, "youngs_modulus_gpa": 13.674, "mean_coordination": 2.347, "mean_bond_length_angstrom": 2.366, "formation_energy_ev_per_atom": -0.04, "static_dielectric_constant": 9.057, "refractive_index": 2.657, "tauc_gap_ev": 1.745, "bulk_modulus_gpa": 11.856, "shear_modulus_gpa": 5.228, "electronic_dielectric_constant": 6.846, "hse06_gap_between_levels_at_gamma_ev": 2.031, "failures": [], "structure_from_the_learned_potential": {"cubic_cell_side_angstrom": 13.978, "positions_angstrom": {"As": [[12.665, 11.15, 6.244], [1.337, 12.903, 4.14], [8.826, 3.392, 10.455], [1.55, 5.185, 2.274], [4.349, 4.589, 4.463], [4.4, 6.393, 7.666], [4.294, 9.96, 8.212], [13.811, 8.313, 7.598], [5.898, 6.344, 11.435], [11.579, 3.192, 5.994], [3.94, 0.952, 4.19], [7.39, 11.537, 8.596], [1.935, 4.358, 9.107], [10.943, 6.576, 7.428], [12.978, 5.889, 3.951], [4.599, 11.258, 4.895], [13.894, 2.64, 11.266], [8.214, 8.11, 9.516], [13.211, 9.367, 11.094], [4.63, 1.435, 13.563], [1.64, 1.84, 7.162], [3.983, 1.259, 10.052], [4.6, 9.048, 12.593], [11.847, 1.015, 3.195], [9.527, 0.31, 7.494], [6.441, 12.468, 0.929], [1.197, 11.925, 11.683], [9.893, 9.522, 3.44], [3.108, 4.593, 13.137], [11.513, 1.726, 13.694], [10.823, 9.468, 13.827], [7.898, 1.453, 13.312], [6.791, 8.595, 2.03], [6.876, 2.571, 7.624]], "S": [[7.683, 4.376, 8.758], [13.477, 0.989, 12.748], [10.413, 7.428, 2.604], [13.331, 4.807, 1.943], [6.979, 2.741, 11.69], [5.146, 5.539, 2.576], [3.672, 1.112, 6.448], [13.975, 1.661, 2.653], [4.217, 7.758, 10.722], [12.257, 7.838, 6.017], [1.032, 6.913, 3.677], [1.962, 6.195, 0.306], [0.647, 10.072, 6.484], [2.996, 0.986, 12.046], [10.175, 7.406, 0.573], [5.169, 5.491, 13.418], [2.49, 5.305, 7.14], [6.467, 9.765, 7.531], [13.756, 0.718, 6.367], [8.227, 3.338, 0.562]], "Se": [[13.713, 4.27, 5.663], [0.918, 13.781, 1.927], [7.812, 0.834, 9.12], [10.072, 7.085, 10.72], [5.298, 10.395, 1.386], [8.8, 12.097, 6.714], [8.46, 1.785, 5.915], [1.513, 9.891, 10.428], [8.906, 5.42, 11.902], [8.96, 7.883, 7.194], [1.528, 6.301, 10.565], [4.685, 7.696, 2.862], [8.922, 10.337, 10.057], [1.836, 11.106, 13.891], [12.287, 1.678, 9.673], [4.242, 13.509, 0.981], [9.938, 0.866, 12.082], [2.646, 11.044, 3.458], [6.872, 12.092, 12.533], [7.619, 9.347, 4.161], [3.29, 2.897, 0.927], [13.031, 13.089, 7.696], [10.078, 5.063, 5.763], [5.727, 13.332, 4.362], [10.97, 3.257, 2.708], [9.366, 10.635, 1.347], [5.939, 5.466, 6.044], [12.601, 10.044, 1.33], [8.666, 2.718, 2.627], [11.16, 13.863, 1.185], [3.54, 8.378, 6.577], [4.937, 11.263, 11.528], [13.065, 11.998, 4.069], [0.551, 9.194, 0.282], [12.082, 9.396, 8.945], [1.838, 0.546, 9.193], [4.139, 3.702, 9.796], [13.202, 5.838, 10.472], [5.654, 2.64, 3.91], [11.233, 3.365, 8.46], [6.871, 8.237, 12.617], [12.79, 11.691, 11.663], [12.699, 4.451, 12.312], [3.678, 11.952, 7.019]]}}, "structure_relaxed_by_dft": {"cubic_cell_side_angstrom": 14.068, "positions_angstrom": {"As": [[12.838, 11.187, 6.259], [1.335, 13.047, 4.104], [8.888, 3.478, 10.634], [1.582, 5.138, 2.313], [4.47, 4.7, 4.491], [4.422, 6.425, 7.777], [4.375, 10.022, 8.251], [13.955, 8.307, 7.583], [5.894, 6.471, 11.443], [11.682, 3.165, 6.088], [3.965, 1.028, 4.269], [7.488, 11.639, 8.565], [1.897, 4.455, 9.201], [11.039, 6.617, 7.411], [13.122, 5.877, 3.973], [4.593, 11.383, 4.944], [13.83, 2.572, 11.311], [8.262, 8.19, 9.444], [13.485, 9.334, 11.135], [4.618, 1.444, 13.572], [1.652, 1.856, 7.206], [3.955, 1.351, 10.12], [4.477, 9.134, 12.614], [11.955, 1.129, 3.246], [9.653, 0.367, 7.459], [6.46, 12.54, 0.749], [0.934, 12.192, 11.938], [9.94, 9.745, 3.419], [3.233, 4.634, 13.253], [11.496, 1.71, 13.818], [11.228, 9.051, 0.025], [7.903, 1.451, 13.425], [6.799, 8.806, 2.041], [6.944, 2.518, 7.787]], "S": [[7.705, 4.37, 8.911], [13.424, 0.956, 12.857], [10.345, 7.505, 2.896], [13.451, 4.873, 1.92], [7.026, 2.711, 11.755], [5.263, 5.674, 2.588], [3.7, 1.092, 6.52], [0.039, 1.744, 2.648], [4.079, 7.744, 10.791], [12.366, 7.885, 6.014], [1.119, 6.859, 3.772], [2.102, 6.202, 0.404], [0.721, 10.044, 6.447], [2.921, 1.097, 12.109], [10.141, 7.231, 0.89], [5.293, 5.531, 13.46], [2.484, 5.389, 7.227], [6.541, 9.886, 7.481], [13.83, 0.719, 6.474], [8.338, 3.359, 0.542]], "Se": [[13.827, 4.2, 5.667], [0.866, 13.926, 1.89], [8.059, 0.841, 9.223], [10.074, 7.163, 10.721], [5.247, 10.491, 1.195], [8.974, 12.198, 6.744], [8.411, 1.817, 5.951], [1.6, 10.28, 10.597], [8.856, 5.595, 11.984], [9.059, 7.924, 7.146], [1.327, 6.36, 10.662], [4.714, 7.803, 2.813], [8.994, 10.4, 10.026], [1.722, 11.347, 0.051], [12.235, 1.595, 9.711], [4.286, 13.622, 0.936], [9.927, 0.767, 12.238], [2.67, 11.162, 3.492], [6.757, 12.173, 12.424], [7.62, 9.933, 4.009], [3.413, 2.944, 0.943], [13.28, 13.09, 7.751], [10.164, 5.026, 5.844], [5.715, 13.444, 4.391], [11.03, 3.345, 2.701], [9.74, 10.569, 1.174], [5.995, 5.49, 6.167], [13.066, 9.167, 1.578], [8.719, 2.852, 2.648], [11.252, 13.975, 1.298], [3.638, 8.41, 6.632], [4.719, 11.403, 11.605], [13.166, 12.095, 4.085], [0.885, 9.174, 0.188], [12.315, 9.458, 9.004], [1.826, 0.61, 9.266], [4.122, 3.789, 9.855], [13.141, 5.731, 10.391], [5.713, 2.709, 3.958], [11.233, 3.334, 8.517], [6.786, 8.429, 12.588], [12.696, 11.495, 11.94], [12.573, 4.409, 12.259], [3.669, 11.995, 7.082]]}}, "run_times": ["melt and quench on a learned NEP in LAMMPS, and an anneal on PET-MAD-S 1.6, 6 runs (98 to 102 atoms): 1,254 to 1,806 s each on 4 vCPUs (AMD EPYC).", "r²SCAN+rVV10 relaxation in VASP, 6 runs (98 to 102 atoms): 497 to 2,151 s each on 16 vCPUs (AMD EPYC).", "r²SCAN response to a field in VASP, 4 runs (98 to 102 atoms): 1,956 to 2,791 s each on 16 vCPUs (AMD EPYC).", "r²SCAN+rVV10 force constants in VASP, 4 runs (98 to 102 atoms): 728 to 1,399 s each on 16 vCPUs (AMD EPYC).", "r²SCAN+rVV10 elastic constants in VASP, 6 runs (98 to 102 atoms): 788 to 1,705 s each on 16 vCPUs (AMD EPYC, Intel Xeon).", "HSE06 levels in VASP, 4 runs (98 to 102 atoms): 197 to 268 s each on 16 vCPUs (AMD EPYC).", "r²SCAN optical spectrum in VASP, 4 runs (98 to 102 atoms): 378 to 904 s each on 16 vCPUs (AMD EPYC, Intel Xeon)."]}